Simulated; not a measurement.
{"material": "amorphous SiO₂/largely crystalline HfO₂ with an oxide layer of 75% Ge and 25% Nb", "family": "dipole layers between amorphous silica and largely crystalline hafnia", "design": {"dopant": "Nb", "codopant": "Ge", "share": 75}, "added_cations_1e14_per_cm2": {"Ge": 5.44, "Nb": 1.81}, "method": "Learned potentials made this structure. NEP89 quenched the two films, and PET-MAD relaxed them, and then, with every mass set to 25 u, melted the middle of the stack at 5000 K, held it at 3200 K for 4.5 ps, cooled it to 1400 K in 9 ps and then to 100 K, and relaxed it. r²SCAN at 500 eV (PAW, Γ point, dipole correction) then relaxed it for up to 12 steps, towards 0.12 eV/Å. Atoms tagged 0 stayed where the potentials put them, and those tagged 2 moved as one body. The undoped stacks' and crystalline oxides' values were calculated beforehand in the DFT code, with the same PAW files. A threshold shift is the vacuum step of a blank, which is the same stack with a layer of HfO₂, less this stack's.", "check_against_measurements": "This method missed its check: for six elements, differences between mean shifts were 0.32 V off, where 0.25 was allowed and predicting no change gives 0.44. That supports a large change's direction, and not its size. The other quantities are unchecked. No measured shift was compared for Ge. No measured shift was compared for Nb.", "limits": "There is no silicon channel, gate metal or fixed charge, and the layer was put at the interface by hand. The potentials have no explicit long-range electrostatics. PET-MAD's energies favour large dipoles more than r²SCAN's do, so it probably exaggerates differences between layers. The slab's free faces can set its gap. The melt's height is fixed by an assumed volume for each oxide, which the added thickness mostly repeats.", "note": "This is one small glass. Its step scatters from glass to glass by 0.6 to 1.2 V, depending on the layer, so only the mean of many is a prediction. A state's shares are as the DFT code divides it among the atoms, and another division would give other shares.", "zero_of_the_shifts": "The blank only adds HfO₂ to HfO₂, which should shift nothing, yet its vacuum step lies 0.26 ± 0.05 V from that of the stack with no layer, for an unknown cause. So the zero of these shifts is unsure by about that much, and those from the blank were mostly more negative than the measured ones. This layer's mean shift is negative from the blank and positive from the stack with no layer, so the calculation doesn't show which way it moves a threshold.", "threshold_shift_of_all_cells_V": {"mean": -0.084, "standard_error": 0.078, "cells": 128, "mean_from_the_stack_with_no_layer": 0.18}, "r2SCAN": {"vacuum_step_hafnia_less_silica_eV": -1.395, "slab_gap_eV": 3.331, "highest_filled_state_shares": {"O": 0.96, "Si": 0.0, "Hf": 0.03, "Ge": 0.0, "Nb": 0.0}, "lowest_empty_state_shares": {"O": 0.36, "Si": 0.01, "Hf": 0.03, "Ge": 0.07, "Nb": 0.54}, "threshold_shift_V": -0.467, "largest_force_left_eV_per_angstrom": 0.061, "dopants": {"Ge": {"effective_coordination_number": 3.96, "oxygen_bond_angstrom": 1.77, "share_of_its_oxygens_on_Si": 0.21, "share_of_its_oxygens_on_Hf": 0.37}, "Nb": {"effective_coordination_number": 4.84, "oxygen_bond_angstrom": 1.952, "share_of_its_oxygens_on_Si": 0.09, "share_of_its_oxygens_on_Hf": 0.55}}, "Si_O_Si_bridges": 45, "oxygens_on_one_Si": 6, "O_O_bonds": 0}, "structure_from_the_learned_potentials": {"cell_angstrom": [10.5, 10.5, 29.0], "elements": "O O O O Si O Si O O O O O Si O O Si Si Si O Si Si O O O Si O Si O O Si O O O Si O O O O O Si Si O O Si O O O O O Si Si O O O O O O Si Si O Si O O O Si Si O O Si O O Si O Hf Hf O O O O O O O O O O O O Hf O O Hf Hf O O O Hf Hf O O Hf O Hf Hf O Hf Hf Hf Hf O O Hf O Hf O O O O O O O O O O Hf O O O O Hf Hf Hf Hf O O O O Hf O Hf O O Hf O O Ge Ge O O O Nb Ge O O O Ge O O O O O Ge O O O O O Nb Ge O", "tags": "0100111100100001010001101111000100100000111011001000101111110001101011012121122222111221122212221112111211211122221211112111212221121222222121111111111111111111111111111", "positions_angstrom": [[7.958, 3.794, 7.52], [6.058, 8.318, 9.85], [5.118, 6.359, 5.219], [9.864, 5.05, 5.969], [3.012, 9.371, 9.528], [0.93, 3.246, 9.818], [4.609, 4.269, 10.078], [5.994, 0.323, 16.399], [9.252, 0.925, 7.671], [0.346, 1.408, 5.538], [4.783, 3.686, 11.594], [6.62, 9.999, 7.533], [1.799, 3.466, 8.482], [5.679, 4.941, 7.308], [5.818, 0.955, 5.36], [10.442, 7.856, 12.022], [1.825, 1.175, 6.215], [6.004, 8.696, 13.114], [1.164, 7.209, 6.426], [4.845, 2.131, 5.911], [5.746, 4.946, 5.676], [6.072, 3.711, 9.54], [6.917, 2.038, 11.886], [1.703, 10.051, 6.221], [0.498, 3.216, 11.375], [5.201, 7.672, 12.151], [8.648, 5.512, 11.47], [4.269, 5.934, 14.993], [5.318, 7.782, 7.549], [0.31, 5.913, 7.0], [3.46, 8.271, 5.874], [1.541, 3.716, 12.543], [8.858, 8.914, 8.7], [5.643, 9.071, 8.482], [3.451, 8.047, 10.322], [2.117, 8.838, 8.3], [7.311, 4.863, 5.211], [4.976, 3.59, 5.159], [1.847, 2.175, 7.503], [2.095, 8.552, 6.701], [9.372, 7.422, 9.313], [10.44, 9.511, 11.891], [8.271, 0.46, 10.374], [9.296, 1.217, 6.041], [9.26, 6.753, 12.397], [3.326, 3.806, 9.165], [4.357, 10.012, 8.8], [9.771, 6.56, 8.026], [7.267, 4.781, 11.935], [6.4, 3.652, 7.992], [5.002, 7.804, 5.949], [8.697, 2.614, 5.465], [8.356, 6.361, 10.08], [8.28, 0.032, 5.492], [0.168, 0.134, 9.495], [8.822, 0.801, 13.2], [4.765, 5.876, 10.17], [9.14, 0.005, 9.031], [7.76, 0.65, 11.956], [0.124, 7.548, 10.395], [6.719, 10.214, 5.896], [3.318, 1.574, 5.638], [5.481, 2.404, 7.421], [0.418, 1.596, 11.674], [0.724, 0.142, 10.995], [8.514, 4.124, 6.023], [2.302, 10.327, 10.65], [6.064, 8.851, 5.271], [6.276, 3.488, 12.258], [6.83, 7.534, 13.941], [1.253, 4.799, 7.733], [4.901, 7.411, 10.608], [6.254, 2.441, 22.017], [8.677, 9.407, 19.71], [7.718, 2.438, 23.41], [4.875, 5.975, 18.315], [2.362, 4.198, 19.676], [1.001, 5.941, 22.02], [1.001, 9.446, 22.017], [1.004, 2.444, 22.027], [8.976, 9.454, 21.819], [3.765, 7.695, 23.776], [7.799, 0.727, 19.327], [1.902, 2.391, 17.667], [2.703, 8.01, 15.453], [6.571, 4.186, 23.839], [3.728, 9.455, 21.821], [0.782, 0.679, 18.544], [4.46, 2.706, 17.835], [3.763, 4.193, 23.787], [5.141, 7.689, 22.31], [7.723, 5.938, 23.409], [5.995, 3.517, 13.845], [1.326, 7.694, 23.829], [8.979, 2.442, 21.828], [5.135, 0.691, 22.309], [6.16, 4.298, 18.415], [10.113, 7.694, 20.086], [7.618, 4.234, 19.938], [10.385, 0.694, 22.312], [4.767, 0.694, 20.145], [6.17, 7.699, 18.525], [3.471, 9.463, 19.654], [6.576, 7.689, 23.835], [3.499, 5.958, 19.699], [4.452, 9.484, 16.045], [7.723, 9.443, 23.406], [3.651, 2.352, 19.735], [10.132, 0.728, 20.217], [2.282, 0.829, 19.859], [2.473, 5.941, 23.406], [6.25, 9.44, 22.02], [2.472, 2.442, 23.414], [9.011, 4.193, 23.783], [5.943, 4.397, 16.36], [1.319, 0.691, 23.838], [3.041, 3.106, 15.089], [4.839, 7.739, 20.2], [0.683, 10.238, 14.593], [7.903, 2.168, 15.543], [9.01, 0.69, 23.784], [10.168, 4.199, 20.166], [4.905, 4.07, 20.13], [8.765, 5.982, 19.697], [6.568, 0.691, 23.835], [0.266, 7.787, 16.246], [3.761, 0.694, 23.783], [1.322, 4.195, 23.841], [10.388, 7.694, 22.307], [8.68, 2.517, 19.721], [0.755, 7.818, 18.245], [10.387, 4.191, 22.315], [7.575, 7.696, 20.032], [8.978, 5.944, 21.823], [9.015, 7.695, 23.776], [3.73, 5.939, 21.823], [2.472, 9.446, 23.404], [3.728, 2.446, 21.828], [5.135, 4.188, 22.314], [10.08, 2.493, 18.262], [6.252, 5.937, 22.024], [0.797, 4.175, 18.45], [4.62, 9.088, 18.058], [7.38, 5.991, 18.161], [2.682, 6.163, 15.755], [1.517, 3.557, 14.293], [9.142, 0.288, 16.207], [5.01, 9.4, 14.154], [7.294, 2.599, 18.012], [7.535, 0.767, 17.215], [9.798, 0.926, 14.668], [7.432, 9.29, 18.001], [2.319, 7.568, 19.638], [0.187, 2.487, 14.782], [3.299, 2.22, 16.573], [6.883, 9.813, 12.323], [9.715, 4.24, 11.434], [10.084, 9.513, 18.304], [0.946, 7.695, 13.307], [5.886, 7.669, 16.394], [0.996, 8.534, 14.878], [3.304, 0.554, 16.132], [10.251, 5.892, 18.249], [2.263, 5.849, 17.458], [2.01, 9.54, 18.138], [7.766, 5.248, 14.962], [6.146, 6.296, 15.197], [7.077, 3.619, 15.231], [1.427, 5.218, 14.92]]}, "structure_after_r2SCAN": {"cell_angstrom": [10.5, 10.5, 29.0], "elements": "O O O O Si O Si O O O O O Si O O Si Si Si O Si Si O O O Si O Si O O Si O O O Si O O O O O Si Si O O Si O O O O O Si Si O O O O O O Si Si O Si O O O Si Si O O Si O O Si O Hf Hf O O O O O O O O O O O O Hf O O Hf Hf O O O Hf Hf O O Hf O Hf Hf O Hf Hf Hf Hf O O Hf O Hf O O O O O O O O O O Hf O O O O Hf Hf Hf Hf O O O O Hf O Hf O O Hf O O Ge Ge O O O Nb Ge O O O Ge O O O O O Ge O O O O O Nb Ge O", "tags": "0100111100100001010001101111000100100000111011001000101111110001101011012121122222111221122212221112111211211122221211112111212221121222222121111111111111111111111111111", "positions_angstrom": [[7.958, 3.794, 7.52], [6.074, 8.316, 9.835], [5.118, 6.359, 5.219], [9.864, 5.05, 5.969], [3.011, 9.372, 9.53], [0.866, 3.241, 9.758], [4.59, 4.283, 10.054], [6.001, 0.545, 16.148], [9.252, 0.925, 7.671], [0.346, 1.408, 5.538], [4.747, 3.724, 11.572], [6.62, 9.999, 7.533], [1.799, 3.466, 8.482], [5.679, 4.941, 7.308], [5.818, 0.955, 5.36], [10.442, 7.894, 11.956], [1.825, 1.175, 6.215], [6.058, 8.762, 12.992], [1.164, 7.209, 6.426], [4.845, 2.131, 5.911], [5.746, 4.946, 5.676], [6.055, 3.718, 9.534], [6.878, 2.072, 11.744], [1.703, 10.051, 6.221], [0.477, 3.245, 11.316], [5.259, 7.646, 12.12], [8.643, 5.532, 11.456], [4.285, 6.117, 14.816], [5.318, 7.782, 7.549], [0.31, 5.913, 7.0], [3.46, 8.271, 5.874], [1.57, 3.846, 12.374], [8.858, 8.914, 8.7], [5.643, 9.071, 8.482], [3.468, 8.058, 10.328], [2.117, 8.838, 8.3], [7.311, 4.863, 5.211], [4.976, 3.59, 5.159], [1.847, 2.175, 7.503], [2.095, 8.552, 6.701], [9.372, 7.432, 9.299], [10.354, 9.547, 11.818], [8.298, 0.534, 10.298], [9.296, 1.217, 6.041], [9.305, 6.76, 12.365], [3.305, 3.803, 9.163], [4.357, 10.012, 8.8], [9.771, 6.56, 8.026], [7.247, 4.813, 11.894], [6.4, 3.652, 7.992], [5.002, 7.804, 5.949], [8.697, 2.614, 5.465], [8.352, 6.391, 10.076], [8.28, 0.032, 5.492], [0.195, 0.147, 9.466], [8.791, 0.924, 13.113], [4.754, 5.888, 10.112], [9.165, 0.004, 9.01], [7.762, 0.719, 11.856], [0.145, 7.562, 10.348], [6.719, 10.214, 5.896], [3.318, 1.574, 5.638], [5.481, 2.404, 7.421], [0.447, 1.631, 11.655], [0.721, 0.166, 10.978], [8.514, 4.124, 6.023], [2.295, 10.315, 10.662], [6.064, 8.851, 5.271], [6.261, 3.508, 12.178], [6.939, 7.678, 13.85], [1.253, 4.799, 7.733], [4.916, 7.407, 10.583], [6.141, 2.638, 21.762], [8.612, 9.583, 19.466], [7.606, 2.636, 23.154], [4.822, 6.169, 18.073], [2.272, 4.388, 19.399], [0.888, 6.138, 21.765], [0.888, 9.643, 21.761], [0.891, 2.641, 21.771], [8.864, 9.651, 21.564], [3.652, 7.892, 23.52], [7.728, 0.907, 19.08], [1.823, 2.591, 17.342], [2.72, 8.217, 15.281], [6.458, 4.384, 23.584], [3.615, 9.652, 21.565], [0.689, 0.867, 18.254], [4.399, 2.915, 17.61], [3.65, 4.39, 23.531], [5.028, 7.886, 22.055], [7.611, 6.135, 23.153], [6.01, 3.475, 13.765], [1.213, 7.891, 23.574], [8.866, 2.639, 21.572], [5.022, 0.888, 22.054], [6.09, 4.489, 18.209], [10.036, 7.866, 19.85], [7.534, 4.439, 19.712], [10.272, 0.891, 22.056], [4.678, 0.899, 19.898], [6.105, 7.898, 18.306], [3.39, 9.67, 19.396], [6.464, 7.886, 23.58], [3.417, 6.151, 19.43], [4.455, 9.679, 15.83], [7.611, 9.64, 23.15], [3.561, 2.548, 19.492], [10.053, 0.941, 19.954], [2.19, 1.049, 19.561], [2.36, 6.138, 23.15], [6.138, 9.638, 21.765], [2.359, 2.64, 23.159], [8.898, 4.39, 23.528], [5.934, 4.569, 16.153], [1.207, 0.888, 23.583], [3.093, 3.281, 14.838], [4.753, 7.935, 19.95], [0.719, 10.43, 14.382], [8.013, 2.368, 15.433], [8.898, 0.888, 23.529], [10.079, 4.387, 19.901], [4.804, 4.278, 19.89], [8.7, 6.17, 19.439], [6.455, 0.888, 23.58], [0.228, 7.994, 16.028], [3.649, 0.891, 23.527], [1.21, 4.392, 23.585], [10.276, 7.891, 22.052], [8.607, 2.714, 19.471], [0.71, 8.0, 18.021], [10.274, 4.388, 22.06], [7.503, 7.876, 19.801], [8.865, 6.141, 21.568], [8.903, 7.892, 23.521], [3.618, 6.136, 21.568], [2.36, 9.643, 23.149], [3.616, 2.643, 21.573], [5.023, 4.385, 22.059], [9.999, 2.689, 18.002], [6.139, 6.134, 21.768], [0.715, 4.358, 18.178], [4.588, 9.314, 17.842], [7.324, 6.185, 17.902], [2.698, 6.371, 15.563], [1.55, 3.734, 14.118], [9.225, 0.482, 16.08], [5.035, 9.517, 13.96], [7.221, 2.792, 17.805], [7.527, 0.952, 17.0], [9.83, 1.111, 14.524], [7.398, 9.471, 17.762], [2.25, 7.776, 19.416], [0.202, 2.68, 14.585], [3.276, 2.405, 16.333], [6.933, 9.848, 12.171], [9.675, 4.236, 11.404], [10.038, 9.675, 18.099], [1.017, 7.807, 13.178], [5.842, 7.882, 16.197], [1.018, 8.732, 14.699], [3.307, 0.745, 15.891], [10.196, 6.079, 17.994], [2.248, 6.1, 17.267], [1.954, 9.733, 17.873], [7.783, 5.39, 14.78], [6.163, 6.455, 15.074], [7.114, 3.773, 15.084], [1.445, 5.377, 14.781]]}, "run_times": ["melt and quench of 2 cells with the learned potential PET-MAD, 64 runs (169 atoms): 3,325 to 6,371 s each on 4 vCPUs (AMD EPYC, Intel Xeon).", "r²SCAN relaxation, 128 runs (169 atoms): 109 to 1,990 s each on 16 vCPUs (AMD EPYC, Intel Xeon).", "HSE06 single point, 4 runs (169 atoms): 419 to 728 s each on 16 vCPUs (AMD EPYC, Intel Xeon)."]}